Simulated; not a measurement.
{"formula": "Sc3GaO6", "space_group": "R-3", "property": "point defect", "of": {"defect": "interstitial O"}, "method": {"name": "r²SCAN supercell at one k-point, searched from several starting structures in PBEsol, corrected for its size, and set against HSE06's band edges", "program": "VASP 6.6.1, with our DFT code for the band edges and the permittivity, and pydefect 0.10.1 for the correction", "known_error": "This sort of defect wasn't checked systematically, but donors' levels deeper than 0.1 eV were 0.4 eV from measured ones on average, and anion vacancies' 0.6 eV; formation energies were 0.5 eV off for Schottky and Frenkel pairs, nearly all in halides, and a like calculation of neutral oxygen vacancies was 0.8 eV off."}, "notes": ["Charges from +2 to −2 were calculated, in a supercell of 80 atoms whose images lie 10.2 Å apart. There, at one mean-value k-point, away from Γ, VASP relaxed 17 defect structures with PBEsol, and then, with r²SCAN, the best at each charge that the defect held. A relaxation stops, often at its first step in the second functional, once it is predicted to gain under 4 meV more in the first or 8 meV in the second, and that gain is counted. One that runs out of steps may have up to 50 meV left. The size correction (after Kumagai and Oba) uses a static permittivity of 12.9 to 14.4 by axis.", "Each charge's spin was chosen in PBEsol, at a k-point that splits degenerate levels, so a higher one may be the true one. Only its likeliest places were calculated, so a lower one may have been missed. Only the nearest neighbours are listed, so longer bonds may be left out. HSE06 often makes so wide a gap too narrow, by a few tenths of an eV or, in the widest, by over 2 eV, so levels may lie further from one edge or both than is given, and one just inside the true gap may be missed. The edges' error also passes into the formation energies of charged states, and of those with a shallow or localised carrier.", "The remaining notes are on the crystal's structure and ground state.", "The gap in r²SCAN is typically 20 to 30% too narrow, by our tests."], "caution": "Some of these results are doubtful; see the notes after them.", "values": {"host_band_gap_eV": 6.26, "stable_charges": [1, 0, -2], "further_charges_may_be_stable": true, "transition_levels": [{"charges": "+1/0", "above_valence_band_eV": 0.99, "below_conduction_band_eV": 5.27}, {"charges": "0/-2", "above_valence_band_eV": 2.76, "below_conduction_band_eV": 3.5}], "formation_energy_with_fermi_level_at_valence_band_top_eV": {"+1": 1.61, "0": 2.59, "-1": 5.67, "-2": 8.11}, "formation_energy_with_fermi_level_in_mid_gap_eV": 1.84, "growth_for_these_energies": {"favours_the_defect": "most", "chemical_potentials_from_elements_at_0_K_eV": {"O": -1.1}, "in_equilibrium_with": ["the phases into which the crystal would decompose, in its place", "O₂ gas at 1000 K and 1 bar"]}, "opposite_growth": {"chemical_potentials_from_elements_at_0_K_eV": {"O": -3.36}, "in_equilibrium_with": ["the phases into which the crystal would decompose, in its place", "solid Sc₂O₃ from the Materials Project", "solid GaO from our own calculations"], "adds_to_formation_energy_eV": 2.26}, "unpaired_electrons": {"+1": 1, "0": 0, "-2": 0}, "capture_of_a_carrier": {"charge_before": 0, "captures": "electron", "zero_phonon_line_eV": 3.18, "relaxation_energy_eV": 2.92, "mean_phonon_energy_meV": null, "huang_rhys_factor": null, "classical_barrier_to_nonradiative_capture_eV": null, "emission_peak_if_radiative_eV": null, "emission_width_at_300_K_eV": null}}, "structure": {"cell": {"a": 8.773, "c": 10.228}, "sites": [["Sc", "18f", 0.0421, 0.2673, 0.2057], ["Ga", "3a", 0, 0, 0], ["Ga", "3b", 0, 0, 0.5], ["O", "18f", 0.0253, 0.2077, 0.4006], ["O", "18f", 0.0272, 0.1867, 0.8791]], "relaxed_in": "r²SCAN", "starting_structure": "a calculated one from the Alexandria database"}, "ground_state": {"method": "r²SCAN", "program": "our DFT code", "energy_above_hull_meV_per_atom": 11, "magnetic_order": "none"}, "notes_on_the_results": {"notes": ["Aligned by the mean electrostatic potential, HSE06's valence-band top lies 0.72 eV below r²SCAN's, and its conduction-band bottom 0.58 eV above r²SCAN's, whose gap is 4.96 eV with the supercell's settings. Unless it is said below, a deep level stays put while those edges move, so its depth changes by that edge's shift.", "The level (0/−2) takes more than one electron at once (negative U), and there the charge −1 lies 0.32 eV higher. It isn't clear whether one of its orbitals shifts with a band edge from r²SCAN to HSE06, which leaves its level (+2/+1) unsettled.", "At a charge of −2, it has 1 Ga at 2.04 Å, 3 Sc at 2.08 Å and 3 O at 2.39 Å. At a charge of 0, it has 1 O at 1.49 Å, and one O atom has moved 0.9 Å away from it. At a charge of +1, with one unpaired electron and 68% of the atoms' spin on two O, it has 1 O at 1.36 Å, and one O atom has moved 0.7 Å away from it. At a charge of +2, it has 1 O at 1.40 Å.", "These energies put the crystal 11 meV per atom above its competing phases of other formulas, which is within the functional's error, so it is taken as level with them, which narrows the chemical potentials' range or fixes them. From its element at 0 K, whatever else that would form, it costs 1.10 eV less.", "At a charge of 0 the defect can capture an electron from the conduction-band bottom, which frees 3.18 eV. The atoms then rearrange, by 14.1 amu^½ Å in mass-weighted distance, and give 2.92 eV to phonons, so the emission peaks at 0.27 eV. Of that relaxation, 0.25 eV is the correction for the cell's size, mostly for the ions' polarisation beyond it. The motion and its forces are only those within the cell. An atom moves by 1.5 Å or more, so that distance is too long if a like site lies nearer. By the forces that set off that motion, the phonons' mean energy is 41 meV, and so the Huang–Rhys factor is 71. That makes the band 0.81 eV wide at half its height in the cold, and 1.00 eV at 300 K. The two states' parabolas cross 0.01 eV up, which is the classical barrier to capture without light. Any error in HSE06's gap passes into these energies. This capture is at the level (0/−1), 3.08 eV above the valence-band top and 3.18 eV below the conduction-band bottom. That isn't among the levels above, since the state at a charge of −1 misses being stable by 0.32 eV where it comes nearest. In that state, with one unpaired electron and 63% of the atoms' spin on one O, it has 3 Sc at 2.10 Å, 6 O at 2.38 Å and 1 Ga at 2.52 Å. One pair of parabolas doesn't describe so long a move, so the phonons' energy, the Huang–Rhys factor and the barrier can't be trusted. By these energies so much of what the capture frees goes to phonons that it would hardly give light, so its peak and width are only for information. The electron is taken from its band's edge, though by this method it first traps itself in this crystal, by perhaps 0.24 eV, which would lower the zero-phonon line by as much. In our tests in GaN, this method's emission peaks were 0.15 to 0.9 eV too low.", "At a charge of +2, but for the move of the valence-band top to HSE06's, holes are bound hardly more deeply than in the perfect crystal, if at all, and may lie on the host. So that charge isn't counted. Whether a charge more positive than +1 is stable isn't known, since that turns on an energy that this method can't give.", "These numbers aren't settled, and are only for information. With the Fermi level at the valence-band top, the formation energy came out at 1.43 eV at a charge of +2. Counted from the valence-band top, the runs put the level (+2/+1) at 0.18 eV.", "O₂ is taken as no richer than at 1000 K and 1 bar, and all else is at 0 K. With the Fermi level less than 2.21 eV below the conduction-band bottom its energy is below zero, so it would form until it had pushed the Fermi level back.", "The remaining notes are on the crystal's structure and ground state.", "Learned potentials relaxed some other structures of this formula and put them higher, and DFT didn't calculate them, so one may still be lower."]}, "run_times": {"this_property": ["Our DFT code, r²SCAN single point (20 atoms, 54 k-points): 9 s on 4 vCPUs (Intel Xeon Platinum 8259CL).", "Our DFT code, HSE06 single point with band energies (20 atoms, 3×3×3 k-mesh, bands at 4 k-points): 95 s on 16 vCPUs (Intel Xeon).", "Our DFT code, r²SCAN single point with band energies (20 atoms, 81 k-points, bands at 4 k-points): 8 s on 4 vCPUs (Intel Xeon 6975P-C).", "Our DFT code, r²SCAN DFPT Γ-point phonons, permittivity and Born charges with their ground state (20 atoms, 54 k-points, further k-points of its own for the field's response): 75 s on 4 vCPUs (AMD EPYC 9R45).", "pydefect, finite-size charge corrections, 17 runs: 2 to 3 s each on 4 vCPUs, summing to 41 s.", "Its runs, timed or not, include those on the perfect crystal, and any on an element, but not those behind its hull of competing phases."]}}